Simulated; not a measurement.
{"formula": "BaSn", "space_group": "Cmcm", "property": "Mössbauer parameters", "of": {"nucleus": "119Sn"}, "method": {"name": "r²SCAN", "program": "dft", "known_error": "In our tests its isomer shifts missed 27 measured ones by 0.12 mm/s on average, and its splittings were typically a quarter off, and too large for tin(II)."}, "notes": ["The parameters are for atoms at rest. The splitting has the sign of eQVzz, for the excited nucleus's tabulated quadrupole moment Q of −132 mb (Stone, IAEA, INDC(NDS)-0833, 2021).", "The isomer shift is against CaSnO₃ or SnO₂, from the density at the nucleus by a straight line that is fitted to measured shifts. How well it ranks similar crystals hasn't been tested.", "Spin–orbit coupling is left out, which can move the gradients at and beside Sn. In our tests it moved some heavy elements' by next to nothing, and Bi's in Bi₂Se₃ by over half."], "structure": {"cell": {"a": 5.374, "b": 12.63, "c": 4.708}, "sites": [["Ba", "4c", 0, 0.1344, 0.25], ["Sn", "4c", 0, 0.4274, 0.25]], "relaxed_in": "r²SCAN", "starting_structure": "a measured one from the Crystallography Open Database"}, "values": {"sites": {"Sn": {"isomer_shift_mm_per_s": 2.02, "quadrupole_splitting_mm_per_s": 1.75, "Vzz_1e21_V_per_m2": -19.7, "asymmetry": 0.66, "Vzz_axis": "along a"}}}, "ground_state": {"method": "r²SCAN", "program": "dft", "energy_above_hull_meV_per_atom": 0, "magnetic_order": "none"}, "notes_on_the_results": {"notes": ["By Löwdin's projections, Sn's valence shell holds 1.40 s and 2.94 p electrons, of which the p orbital along the axis of Vzz holds 1.17 electrons, and the two across it 0.88 each on average. These counts move charge from anions to cations, so they compare only between sites with like neighbours, and to about 0.03 electron. They can explain a change of tens of percent in a gradient, but no smaller one. In a few test crystals an s electron was worth about +3.6 mm/s of shift, and a p electron −0.4."]}, "run_times": {"this_property": ["r²SCAN single point with electric field gradients, 2 runs (4 atoms): 5 s (2,430 k-points) and 9 s (6,120 k-points) on 16 vCPUs (AMD EPYC).", "r²SCAN single point (4 atoms, 1,408 k-points): 15 s on 4 vCPUs (AMD EPYC).", "Together these used 4.7 vCPU-minutes."]}}